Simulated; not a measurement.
{"title": "The residual resistivity of WSi2 (C11b) with O between the sites, 12.2 for each 100 of all its sites", "composition, at.%": {"W": 29.7, "Si": 59.4, "O": 10.8}, "the perfect crystal": "WSi2 (C11b), I4/mmm (139)", "series": ["The residual resistivity of WSi2 (C11b) with O between the sites", "The residual resistivity of WSi2 (C11b) with defects, about 12 for each 100 of all the crystal's sites", "The residual resistivity of conductors with O between the sites, about 12 for each 100 of all the crystal's sites"], "method": "The Kubo–Greenwood formula, summed by our own script on the levels and velocities of plane-wave PAW DFT in VASP 6.6.1, in r²SCAN, PBEsol and LDA, all on structures that PBEsol relaxed at 520 eV on 2×2×2 k-points. Each method has one self-consistent run on each cell, on 8 other inequivalent k-points, at 400 eV, with a Gaussian smearing of 0.1 eV and the PBE PAW datasets O, Si and W. The runs have no spin, and no moments were tried. A periodic cell conducts perfectly by itself, so each one's conductivity, as a mean over directions, was summed with an added scattering rate η of 0.1 to 0.5 eV (a Lorentzian's half width), and fitted to 1/(ρ + aη) + cη. The result is the cells' mean ρ, and the extrapolation is our own. The atoms are at rest, so it leaves out phonons, as well as grain boundaries, surfaces, spin–orbit coupling and localisation beyond the cell.", "structures found by": "Three supercells of different shapes each had 63 W and 126 Si sites. In each, 23 O atoms were put at random, but at least 2.45 Å apart, on images of one place. That place is the lowest that the learned potential PET-MAD found for a lone one, by relaxing it from 8 holes and points between neighbours. Each cell was shaken and relaxed on PET-MAD, and PBEsol then relaxed its atoms and its cell. The disorder is frozen in, and wasn't annealed. We didn't calculate whether the crystal would hold so much, or would hold it in this form, so a real film may instead have other defects, clusters or a second phase.", "our tests": "We compared about 680 of our results with about 3 defects for each 100 sites, in PBEsol, with the dilute limit by another method and program, which they needn't match exactly. In hosts with ample carriers, about 530 defects with no spin gave a median of 0.99 times that limit, with four fifths between 0.78 and 1.22 times, and all between 0.3 and 2.5. Another 70 weak scatterers, whose limit is under 5 µΩ·cm, gave 0.8 to 2.3 times, and 34 that were run with spin 0.2 to 1.9. In semimetals and other hosts with few carriers, 46 gave 0.1 to 3.3 times. That leaves out the cases that we call unresolved and ten whose guests lay in another place, and no larger amount was compared. The functionals share these errors, so their spread is no bound on them.", "lab check": "This method narrowly passed its lab check on crystals. r²SCAN (or PBEsol, for three with moments) was off by a factor of 1.32 on average, where our limit for passing is 1.35, against the measured residual resistivities of 21 crystals with 2 to 26% of vacancies or solutes. It gave 0.6 to 1.3 times the measured value, but 3.5 times for one nitride whose perfect crystal is unstable. It put in the right order all ten pairs that differ only in amount, and whose measured values differ by over 20%. None had interstitials or exchanged atoms, and none was of NiAl, TiN, Ru, Mo, Rh or Ir.", "doubts": ["Some of these results are doubtful; see the notes after them."], "results": {"r²SCAN": {"the residual resistivity, in µΩ·cm": 797, "the same from each cell alone, µΩ·cm": [754, 741, 896], "the same from η of 0.2 to 0.6 eV, µΩ·cm": 755, "the same for the perfect crystal, which should give zero, µΩ·cm": 1.3, "states at the Fermi level, per eV and atom": 0.14, "the perfect crystal's states there": 0.069}, "PBEsol": {"the residual resistivity, in µΩ·cm": 674, "the same from each cell alone, µΩ·cm": [633, 620, 769], "the same from η of 0.2 to 0.6 eV, µΩ·cm": 640, "the same for the perfect crystal, which should give zero, µΩ·cm": 1.2, "states at the Fermi level, per eV and atom": 0.17, "the perfect crystal's states there": 0.073}, "LDA": {"the residual resistivity, in µΩ·cm": 676, "the same from each cell alone, µΩ·cm": [633, 618, 777], "the same from η of 0.2 to 0.6 eV, µΩ·cm": 641, "the same for the perfect crystal, which should give zero, µΩ·cm": 1.2, "states at the Fermi level, per eV and atom": 0.17, "the perfect crystal's states there": 0.074}}, "the methods' range, as % of their mean": 17, "the resistivity over the number of defects for each 100 of all the sites, µΩ·cm": {"r²SCAN": 65, "PBEsol": 55, "LDA": 56}, "each element's rough share of the states at the Fermi level within the atoms' spheres, in r²SCAN, %": {"W": 78, "Si": 18, "O": 4}, "the relaxed cells, in PBEsol": {"density, g/cm³": 9.32, "the perfect crystal's density, g/cm³": 9.95, "swelling over the perfect crystal with as many sites, % by volume (unsure by 0.5 points or more)": 9.3, "a guest's mean number of host atoms within 1.25 times its distance from the second nearest": {"Si": 2.2, "W": 1.9}, "the largest principal strain of any cell against the perfect crystal, at equal volumes, % (unsure by up to 2 points)": 2.6, "rms move of the atoms from their sites, Å": 0.24, "shortest and typical distance from an atom of the first element to the nearest of the second, Å": {"O–O": [2.24, 2.96], "O–W": [2.02, 2.1], "O–Si": [1.66, 1.78], "W–W": [2.82, 3.09], "W–Si": [2.37, 2.51], "Si–Si": [2.34, 2.55]}}, "the first cell": {"vectors, Å": [[-11.841, 4.855, 4.0], [6.766, 9.681, 8.033], [1.671, 8.059, -12.022]], "atoms, Å": [["O", 3.33, 14.21, -3.06], ["O", -4.15, 14.42, 8.83], ["O", 0.0, 8.08, 4.81], ["O", 2.12, 9.49, -2.92], ["O", -0.13, 14.76, 3.13], ["O", -3.43, 17.64, -3.16], ["O", 0.06, 11.26, 3.18], ["O", -2.58, 8.24, -5.27], ["O", -1.76, 13.19, -7.24], ["O", -3.38, 14.31, -4.86], ["O", -8.48, 12.87, -4.86], ["O", -0.88, 11.31, -8.16], ["O", -1.6, 9.34, -7.2], ["O", -1.67, 16.09, -0.85], ["O", -2.52, 4.82, -0.1], ["O", -4.18, 9.61, -3.94], ["O", -0.14, 4.89, -4.71], ["O", -5.47, 16.14, 0.99], ["O", -5.06, 12.99, 7.22], ["O", 2.81, 8.18, -1.01], ["O", 3.24, 14.06, 5.32], ["O", -1.82, 19.24, 0.82], ["O", 3.46, 17.71, -3.18], ["Si", 1.64, 8.04, -9.5], ["Si", 1.83, 7.98, -6.69], ["Si", -3.82, 3.25, 2.62], ["Si", -1.89, 11.46, -6.66], ["Si", -1.21, 4.95, -1.33], ["Si", -1.33, 4.92, 1.29], ["Si", 0.11, 6.57, -5.42], ["Si", 0.27, 6.47, -2.63], ["Si", 0.09, 3.27, 2.64], ["Si", 1.7, 11.36, -6.69], ["Si", 1.79, 4.87, -1.35], ["Si", 1.79, 4.89, 1.31], ["Si", -6.75, 12.99, -5.47], ["Si", -6.88, 12.96, -2.61], ["Si", -6.81, 6.5, 2.67], ["Si", -6.9, 6.54, 5.24], ["Si", -5.19, 8.09, -1.35], ["Si", -5.17, 8.1, 1.31], ["Si", -3.29, 9.88, -5.4], ["Si", -2.95, 9.66, -2.64], ["Si", -3.7, 12.67, -5.34], ["Si", -3.5, 12.73, -2.71], ["Si", -3.44, 6.47, 2.52], ["Si", -3.23, 6.76, 5.38], ["Si", -1.58, 7.97, -1.22], ["Si", -1.8, 8.03, 1.24], ["Si", 0.3, 9.7, -5.28], ["Si", -0.17, 10.09, -2.55], ["Si", 0.08, 12.93, -5.33], ["Si", 0.06, 13.04, -2.63], ["Si", 0.12, 6.61, 2.59], ["Si", 1.67, 14.47, -6.6], ["Si", 1.23, 8.31, -1.56], ["Si", 1.8, 8.16, 1.34], ["Si", 3.3, 9.66, -5.4], ["Si", 3.77, 9.71, -2.49], ["Si", 3.31, 12.97, -5.41], ["Si", 3.45, 12.6, -2.44], ["Si", 3.39, 6.47, 2.61], ["Si", 3.34, 6.46, 5.34], ["Si", -8.39, 11.22, -1.38], ["Si", -8.4, 11.22, 1.26], ["Si", -8.51, 8.14, 6.65], ["Si", -6.91, 16.19, -2.71], ["Si", -6.76, 9.69, 2.68], ["Si", -6.79, 9.69, 5.3], ["Si", -5.17, 11.28, -1.36], ["Si", -5.1, 11.27, 1.28], ["Si", -5.13, 8.1, 6.62], ["Si", -3.65, 15.91, -2.66], ["Si", -3.46, 9.68, 2.62], ["Si", -3.37, 9.69, 5.3], ["Si", -1.75, 11.42, -1.25], ["Si", -1.9, 11.3, 1.26], ["Si", -1.73, 8.16, 6.73], ["Si", 0.1, 16.17, -2.71], ["Si", -0.05, 9.55, 2.56], ["Si", 0.07, 9.79, 5.4], ["Si", 1.61, 11.45, -1.18], ["Si", 1.83, 11.35, 1.33], ["Si", 3.53, 16.08, -5.25], ["Si", 3.41, 16.0, -2.59], ["Si", 3.42, 9.72, 2.69], ["Si", 3.34, 9.6, 5.46], ["Si", 5.1, 11.35, -1.01], ["Si", 5.03, 11.37, 1.44], ["Si", 6.72, 16.0, -5.31], ["Si", 6.87, 16.06, -2.68], ["Si", -6.58, 12.8, 2.7], ["Si", -6.9, 12.92, 5.23], ["Si", -5.29, 14.52, -1.34], ["Si", -4.98, 14.43, 1.45], ["Si", -5.33, 17.7, -1.37], ["Si", -5.05, 17.81, 1.55], ["Si", -5.1, 11.2, 6.63], ["Si", -3.41, 19.39, -2.59], ["Si", -3.43, 12.86, 2.73], ["Si", -3.3, 12.82, 5.33], ["Si", -1.83, 14.41, -1.44], ["Si", -1.96, 14.49, 1.32], ["Si", -1.54, 17.86, -1.39], ["Si", -1.85, 17.52, 1.44], ["Si", -1.67, 11.26, 6.61], ["Si", -1.59, 11.28, 9.33], ["Si", 0.0, 12.98, 2.62], ["Si", 0.02, 12.94, 5.38], ["Si", 1.54, 14.52, -1.21], ["Si", 1.8, 14.58, 1.3], ["Si", 1.6, 17.76, -1.28], ["Si", 1.69, 17.78, 1.37], ["Si", 1.57, 11.29, 6.73], ["Si", 3.2, 19.34, -2.52], ["Si", 3.39, 12.91, 2.72], ["Si", 3.39, 12.41, 5.61], ["Si", 5.2, 14.57, -1.19], ["Si", 4.91, 14.58, 1.35], ["Si", 5.43, 17.7, -1.35], ["Si", -1.68, 7.73, -6.69], ["Si", 5.16, 11.48, 6.94], ["Si", -1.69, 1.78, 1.37], ["Si", 6.82, 12.86, 2.69], ["Si", 0.13, 3.09, -2.61], ["Si", -5.17, 14.68, 6.6], ["Si", 6.22, 9.72, 5.59], ["Si", -3.41, 16.09, 2.8], ["Si", -3.36, 16.11, 5.4], ["Si", -1.59, 20.91, -1.33], ["Si", -8.44, 11.25, -6.7], ["Si", -1.73, 14.48, 6.72], ["Si", -8.36, 4.82, 1.32], ["Si", -0.03, 16.37, 2.53], ["Si", -0.09, 16.05, 5.46], ["Si", -6.85, 3.26, 2.67], ["Si", -5.3, 11.27, -6.69], ["Si", -5.21, 4.86, -1.2], ["Si", -5.16, 4.91, 1.34], ["Si", -3.68, 6.54, -5.26], ["Si", -3.27, 6.92, -2.7], ["Si", -3.45, 19.31, 2.84], ["Si", -10.04, 9.62, -2.66], ["Si", -10.08, 6.46, 2.7], ["Si", -10.1, 6.57, 5.23], ["Si", -8.42, 8.03, -1.31], ["Si", -8.45, 8.07, 1.31], ["Si", -6.73, 9.62, -5.29], ["Si", -6.83, 9.61, -2.64], ["W", -3.27, 22.48, 0.04], ["W", -3.71, 3.01, 0.12], ["W", -2.07, 5.08, -3.93], ["W", 0.1, 6.4, -7.97], ["W", 0.22, 3.27, -0.02], ["W", -9.98, 9.61, 0.04], ["W", -6.84, 12.91, -8.01], ["W", -6.86, 6.46, 0.03], ["W", -5.41, 7.88, -3.93], ["W", -3.67, 9.79, -7.95], ["W", -5.4, 4.88, 3.97], ["W", -3.67, 6.63, -0.05], ["W", -1.13, 8.17, -3.79], ["W", 0.34, 9.55, -8.07], ["W", -1.41, 5.06, 3.86], ["W", 0.22, 6.52, 0.02], ["W", 1.86, 7.83, -4.17], ["W", 3.34, 9.89, -7.97], ["W", 1.68, 4.93, 3.99], ["W", -8.41, 11.25, 3.95], ["W", -8.44, 11.02, -3.97], ["W", -8.44, 8.12, 3.95], ["W", -6.77, 9.68, 0.01], ["W", -5.43, 11.44, -4.01], ["W", -5.09, 8.07, 4.03], ["W", -3.46, 9.73, -0.12], ["W", -1.59, 11.41, -4.18], ["W", -1.88, 8.09, 3.8], ["W", 0.01, 9.83, 0.04], ["W", 1.63, 11.45, -3.9], ["W", 1.9, 8.1, 3.88], ["W", 3.41, 9.87, 0.08], ["W", 4.69, 11.33, -4.17], ["W", 4.85, 8.09, 4.11], ["W", -6.75, 12.93, 0.07], ["W", -5.4, 14.56, -3.97], ["W", -7.0, 9.72, 7.92], ["W", -5.09, 11.27, 4.03], ["W", -3.47, 12.93, -0.04], ["W", -1.47, 14.57, -3.93], ["W", -3.22, 9.74, 7.92], ["W", -1.87, 11.26, 3.98], ["W", -0.12, 12.98, 0.09], ["W", 1.56, 14.59, -4.1], ["W", -0.12, 9.69, 7.91], ["W", 1.93, 11.21, 4.11], ["W", 3.39, 12.99, 0.06], ["W", 5.21, 14.5, -3.94], ["W", 5.42, 17.72, -3.98], ["W", 5.14, 11.42, 4.03], ["W", 6.76, 12.89, 0.15], ["W", -5.09, 14.49, 4.06], ["W", -3.55, 16.1, 0.11], ["W", -3.13, 12.81, 8.12], ["W", -1.93, 14.5, 4.11], ["W", 0.2, 16.19, 0.1], ["W", -0.06, 12.87, 8.01], ["W", 1.73, 14.38, 3.96], ["W", 3.4, 16.2, -0.08], ["W", -3.69, 19.13, -0.12], ["W", -3.4, 16.15, 7.99], ["W", -1.73, 17.68, 4.01], ["W", 0.09, 19.33, -0.08]]}, "notes_on_the_results": {"doubts": ["Above about 300 µΩ·cm, localisation and the functionals' too small gaps matter, so the true value may be far higher.", "The perfect crystal has few or slow carriers, which so few k-points sample poorly, so with few or weak defects the value may be off severalfold."]}, "run_times": ["relaxations with the learned potential PET-MAD, and not DFT, 5 runs (55 to 212 atoms): 39 to 186 s each on 4 vCPUs (AMD EPYC).", "PBEsol relaxation, in VASP, 8 runs (189 to 212 atoms): 356 to 6,210 s each on 32 vCPUs (AMD EPYC, Intel Xeon).", "r²SCAN single point with optical matrix elements, in VASP, 6 runs (189 to 212 atoms): 620 to 2,581 s each on 32 vCPUs (AMD EPYC, Intel Xeon).", "PBEsol single point with optical matrix elements, in VASP, 6 runs (189 to 212 atoms): 425 to 1,522 s each on 32 vCPUs (AMD EPYC, Intel Xeon).", "LDA single point with optical matrix elements, in VASP, 6 runs (189 to 212 atoms): 498 to 1,692 s each on 32 vCPUs (AMD EPYC, Intel Xeon)."]}